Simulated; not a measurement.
{"material": "amorphous Si₅₀P₃₀K₂₀ oxide", "nominal_atomic_percent": {"K": 7.02, "O": 64.91, "P": 10.53, "Si": 17.54}, "how_its_cells_were_made": "The learned potential PET-MAD-S 1.6 cooled 6 melts of about 103 atoms (starting temperature 3800 to 4500 K) at 83 to 98 K/ps, with its pressure corrected to DFT's, to 45% of their starting temperature, and then to 300 K in a few ps. VASP, in r²SCAN+rVV10 without spin, then relaxed each glass's atoms and volume at 0 K. Springs kept the hot anions from pairing. So fast a quench leaves more disorder than a real glass has, and the composition may really crystallise or unmix.", "cells": 6, "density": {"method": "The volume that VASP's r²SCAN+rVV10 gave after the learned potential's quench.", "known_error": "It was 4% from the measured density (root mean square) in 45 oxide glasses and dense films.", "g_per_cm3": 2.37}, "thermal_conductivity": {"method": "Calculated by the harmonic theory of Allen and Feldman, in r²SCAN+rVV10 without spin, by our plane-wave PAW DFT code. That relaxed each cell's atoms again at its volume, to 0.003 eV/Å, and found its force constants by perturbation theory, at 500 eV and Γ. They were interpolated to 4×4×4 wavevectors, with the long-ranged forces of the Born charges. A mode's diffusivity sums its couplings to the others by the heat flux, and we gave that sum's delta function a Gaussian's standard deviation of 1.4 meV, which is four spacings of the lower half of the modes. The modes have Bose–Einstein statistics, and the structure is frozen at every temperature. Anharmonicity, the long free paths of sound waves, any electrons' heat and a film's interfaces are left out.", "known_error": "It usually reads low, and it failed its check on films. For about 55 bulk oxide glasses at room temperature, it gave a median 0.8 of the measured value, and 0.65 to 1.1 for eight in ten. About a quarter of those were measured as diffusivities, which we multiplied by our own heat capacities. For 19 oxide and nitride films the median was 0.8 too, but that range was 0.5 to 1.6, and it predicted the changes between one laboratory's films no better than assuming none. In–Zn and In–Ga–Zn oxides read 0.45 to 0.75, and no oxide of Hf or Zr could be checked. Other temperatures are nearly unchecked, and the cold values can be much lower still, as Si₃N₄'s was at 100 K.", "numerical_tests": "In tests on three to fourteen oxide cells each, other k-points, a higher cutoff or HSE06 moved the value at 300 K by under 2%. Twice the atoms moved Al₂O₃'s by 2%, and SiO₂'s by −1 ± 8%. VASP's force constants, with our own sum, agreed within 3% in two cells.", "cautions": ["Some of these results are doubtful; see the notes after them."], "at_300_k_w_per_m_k": 0.612, "its_standard_error_over_the_cells": 0.04, "by_cell_at_300_k_w_per_m_k": {"1": 0.764, "2": 0.583, "3": 0.489, "4": 0.553, "5": 0.615, "6": 0.67}, "thermal_diffusivity_at_300_k_mm2_per_s": 0.353, "by_temperature_w_per_m_k": {"100 K": 0.332, "150 K": 0.438, "200 K": 0.513, "250 K": 0.569, "300 K": 0.612, "400 K": 0.672, "500 K": 0.711, "600 K": 0.737}, "notes_on_the_results": {"cautions": ["In cell 4, some interpolated modes away from Γ are imaginary, and are left out."]}}, "minimum_thermal_conductivity": {"method": "Cahill and Pohl's formula, for comparison, with the speeds of sound from Voigt's averages of VASP's r²SCAN+rVV10 elastic constants. For those a learned potential proposed how the ions follow a strain.", "known_error": "For about 75 oxides and nitrides, the value at 300 K was a median 1.0 times the measured one, and 0.7 to 1.6 for eight in ten. Such cells' Young's moduli average about a fifth under the measured ones, so the speeds are probably a tenth low.", "longitudinal_and_transverse_speeds_km_per_s": [4.74, 2.8], "at_300_k_w_per_m_k": 0.87, "at_high_temperature_w_per_m_k": 0.95}, "thermodynamics": {"method": "Our harmonic sums over the same r²SCAN+rVV10 modes of our DFT code, at constant volume.", "known_error": "They weren't checked against measurements. They leave out anharmonicity, expansion, the glass transition and the configurational entropy.", "heat_capacity_j_per_g_k": {"100 K": 0.306, "150 K": 0.443, "200 K": 0.556, "250 K": 0.65, "300 K": 0.728, "400 K": 0.848, "500 K": 0.931, "600 K": 0.988}, "vibrational_entropy_at_300_k_j_per_k_and_mole_of_atoms": 16.9, "zero_point_energy_mev_per_atom": 98.1}, "vibrations": {"method": "Our sums over the same harmonic r²SCAN+rVV10 modes and Allen–Feldman diffusivities of our DFT code, with the cells pooled. A participation ratio is 1 where all atoms share a mode's energy equally.", "known_error": "They weren't checked against measurements. In four cells of various glasses, VASP's wavenumbers agreed within about 5 cm⁻¹ (root mean square). So small a cell describes the lowest band poorly, and overstates a localised mode's participation ratio.", "columns": ["per cent of the modes", "their mean diffusivity in mm²/s", "per cent of the conductivity at 300 K", "their mean participation ratio at Γ", "per cent of the infrared intensity at Γ, by the Born charges of every cell"], "by_wavenumber_per_cm": {"0 to 100": [10.0, 0.566, 25.6, 0.27, 0.5], "100 to 200": [14.4, 0.433, 27.3, 0.34, 1.5], "200 to 300": [10.5, 0.349, 14.9, 0.41, 0.9], "300 to 400": [11.1, 0.313, 12.6, 0.41, 3.8], "400 to 500": [11.1, 0.26, 9.1, 0.41, 10.6], "500 to 600": [6.9, 0.202, 3.7, 0.33, 4.6], "600 to 700": [4.7, 0.212, 2.1, 0.31, 3.3], "700 to 800": [5.9, 0.201, 2.0, 0.27, 5.2], "800 to 900": [4.2, 0.109, 0.6, 0.17, 5.0], "900 to 1000": [3.1, 0.094, 0.3, 0.09, 14.6], "1000 to 1100": [6.8, 0.17, 0.9, 0.17, 27.2], "1100 to 1200": [6.6, 0.211, 0.8, 0.19, 13.3], "1200 to 1300": [2.5, 0.105, 0.1, 0.08, 4.6], "1300 to 1400": [2.2, 0.091, 0.1, 0.06, 4.9]}}, "dielectric_response": {"method": "Perturbation theory in r²SCAN+rVV10 by our DFT code, on a shifted 2×2×2 mesh, with the ions' part from the harmonic modes at Γ. One soft mode can dominate that part in a cell, so these are medians over every cell.", "known_error": "These weren't themselves checked against measurements. In 356 oxide cells both constants were a median 2% above those of a method in VASP, whose static constant erred by about 25% against measured oxides. That one was 1.6 to 1.8 times too high for five of nine films with much La or Zr, and only 0.4 to 0.6 of the four highest measured constants, those of Nb₂O₅, SrTa₂O₆, LaLuO₃ and a bismuth borate.", "electronic_dielectric_constant": 2.2, "static_dielectric_constant": 5.27, "mean_born_charges_e": {"K": 1.21, "O": -1.54, "P": 3.3, "Si": 3.25}}, "run_times": ["r²SCAN+rVV10 relaxation, perturbation theory with a field and Allen–Feldman sums in our DFT code, 6 runs (101 to 103 atoms): 456 to 546 s each on 16 vCPUs (AMD EPYC)."]}